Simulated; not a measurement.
{"material": "amorphous SiO₂/largely crystalline HfO₂ with an oxide layer of Sc, at 3.6×10¹⁴ cations/cm²", "family": "thinner and thicker dipole layers between amorphous silica and largely crystalline hafnia", "design": {"dopant": "Sc", "codopant": null, "share": 50, "cations": 4}, "added_cations_1e14_per_cm2": {"Sc": 3.63}, "method": "Learned potentials made this structure. NEP89 quenched the two films, and PET-MAD relaxed them, and then, with every mass set to 25 u, melted the middle of the stack at 5000 K, held it at 3200 K for 4.5 ps, cooled it to 1400 K in 9 ps and then to 100 K, and relaxed it. r²SCAN at 500 eV (PAW, Γ point, dipole correction) then relaxed it for up to 12 steps, towards 0.12 eV/Å. Atoms tagged 0 stayed where the potentials put them, and those tagged 2 moved as one body. The undoped stacks' and crystalline oxides' values were calculated beforehand in the DFT code, with the same PAW files. A threshold shift is the vacuum step of a blank, which is the same stack with a layer of HfO₂, less this stack's. The blank's layer has as many cations as this one. What HSE06 adds to the blank is taken from a blank with eight. No cell was tested for whether bonds still join the silica to the hafnia.", "check_against_measurements": "At this dose the method failed its check. With La, Al and Y, mean shifts from the blank were 0.165 V off, where predicting no shift gives 0.166, though the three came out in the measured order. From the stack with no layer, which wasn't the check's zero, they were 0.05 V off. The measured values were interpolated or scaled from other doses, and the other elements and quantities are unchecked at this one. Measured with Sc alone, in other stacks: −0.05 V for a whole film of its oxide, with fixed charge taken out (Adachi et al., ECS Transactions 11(4), 157, 2007).", "limits": "There is no silicon channel, gate metal or fixed charge, and the layer was put at the interface by hand. The potentials have no explicit long-range electrostatics. PET-MAD's energies favour large dipoles more than r²SCAN's do, so it probably exaggerates differences between layers. The slab's free faces can set its gap. The melt's height is fixed by an assumed volume for each oxide, which the added thickness mostly repeats.", "note": "This is one small glass. Its step scatters from glass to glass by 0.6 to 1.2 V, depending on the layer, so only the mean of many is a prediction. A state's shares are as the DFT code divides it among the atoms, and another division would give other shares.", "zero_of_the_shifts": "The blank only adds HfO₂ to HfO₂, which should shift nothing, yet its vacuum step lies 0.21 ± 0.05 V from that of the stack with no layer, for an unknown cause. So the zero of these shifts is unsure by about that much, and those from the blank were mostly more negative than the measured ones. This layer's mean shift is negative from the blank and positive from the stack with no layer, so the calculation doesn't show which way it moves a threshold.", "threshold_shift_of_all_cells_V": {"mean": -0.007, "standard_error": 0.067, "cells": 128, "mean_from_the_stack_with_no_layer": 0.206}, "r2SCAN": {"vacuum_step_hafnia_less_silica_eV": -0.441, "slab_gap_eV": 3.931, "highest_filled_state_shares": {"O": 0.94, "Si": 0.02, "Hf": 0.02, "Sc": 0.01}, "lowest_empty_state_shares": {"O": 0.48, "Si": 0.06, "Hf": 0.41, "Sc": 0.05}, "threshold_shift_V": -0.935, "largest_force_left_eV_per_angstrom": 0.093, "dopants": {"Sc": {"effective_coordination_number": 4.71, "oxygen_bond_angstrom": 2.068, "share_of_its_oxygens_on_Si": 0.35, "share_of_its_oxygens_on_Hf": 0.71}}, "Si_O_Si_bridges": 44, "oxygens_on_one_Si": 8, "O_O_bonds": 0}, "structure_from_the_learned_potentials": {"cell_angstrom": [10.5, 10.5, 28.0], "elements": "O O O O Si O O Si O O O Si O O Si O O Si O O O O O O O O O O Si O Si O Si O O Si O Si O O O O Si O Si O O Si O O Si Si Si O O Si O O O O O Si Si O Si Si O Si Si Si O O O O O O O O O O Hf Hf Hf Hf Hf O Hf O O Hf Hf O O O O O O O O Hf O O O Hf Hf O Hf O O Hf Hf O Hf O O Hf O O O O O O Hf O O Hf Hf Hf O O Hf Hf Hf O Hf O O O O O O O O O O O Sc O Sc Sc O O O Sc", "tags": "0100001010110000100011001011011001110111011010101010100011111110001101102121212122212111221212222211221212211112222121111221121121112222111112211111111111", "positions_angstrom": [[1.927, 1.31, 7.846], [7.439, 9.252, 12.241], [3.949, 4.829, 6.075], [0.362, 1.265, 5.725], [1.901, 1.433, 6.213], [4.692, 8.739, 5.591], [6.244, 6.77, 12.294], [2.369, 4.428, 6.205], [1.352, 0.852, 12.673], [0.579, 6.617, 7.649], [0.664, 6.505, 12.437], [6.39, 5.134, 12.044], [9.398, 4.539, 7.426], [5.057, 4.369, 8.276], [8.849, 8.543, 6.271], [2.846, 0.21, 5.699], [0.323, 9.021, 12.328], [0.757, 1.27, 8.962], [10.086, 7.746, 5.549], [2.122, 8.178, 6.07], [9.067, 0.982, 12.236], [0.75, 2.602, 9.821], [7.41, 8.107, 5.638], [7.438, 3.297, 8.651], [5.116, 2.902, 10.182], [5.612, 6.641, 6.884], [4.725, 8.189, 10.078], [2.666, 9.351, 11.292], [5.364, 5.053, 6.845], [0.253, 3.708, 12.065], [4.126, 3.336, 11.389], [6.166, 9.104, 7.709], [8.04, 3.655, 7.174], [4.948, 4.406, 12.305], [0.361, 5.088, 9.797], [8.703, 8.594, 9.411], [9.86, 1.13, 8.158], [1.307, 10.156, 11.588], [3.966, 1.907, 12.12], [2.682, 3.972, 10.964], [2.357, 2.89, 5.651], [8.361, 10.123, 10.01], [7.37, 7.736, 11.691], [6.804, 4.389, 6.364], [4.737, 2.892, 14.987], [1.598, 4.3, 7.66], [4.807, 9.936, 12.475], [5.981, 8.136, 6.401], [6.601, 1.152, 11.827], [1.528, 5.65, 5.45], [5.21, 1.004, 12.692], [9.491, 1.085, 6.571], [6.113, 3.88, 9.395], [8.904, 10.156, 6.119], [3.611, 9.394, 7.897], [0.962, 7.053, 6.131], [7.706, 4.643, 12.801], [10.084, 7.996, 10.091], [7.483, 7.732, 10.066], [0.834, 0.108, 10.097], [6.64, 4.998, 10.424], [7.86, 0.158, 11.523], [4.245, 9.481, 11.028], [8.875, 8.168, 7.845], [4.966, 9.235, 8.788], [0.256, 5.11, 8.164], [5.858, 4.028, 15.0], [1.095, 3.907, 10.665], [3.306, 9.262, 6.297], [10.315, 7.595, 11.64], [4.847, 0.002, 9.846], [8.444, 2.309, 6.351], [2.605, 6.509, 22.488], [2.676, 0.076, 18.871], [2.601, 1.26, 22.491], [6.14, 5.699, 18.791], [6.102, 8.949, 22.546], [9.745, 2.607, 18.414], [4.35, 1.299, 20.536], [7.837, 5.679, 16.658], [9.603, 5.138, 21.016], [4.353, 2.552, 22.121], [0.854, 7.801, 22.118], [9.774, 3.768, 16.67], [7.852, 7.802, 22.118], [0.858, 10.313, 17.036], [0.88, 6.358, 18.422], [4.286, 0.093, 16.744], [7.852, 1.302, 20.536], [0.853, 2.551, 22.119], [0.939, 1.409, 18.342], [2.603, 8.95, 22.55], [2.0, 8.326, 15.517], [0.854, 4.023, 20.73], [0.849, 1.3, 20.534], [2.603, 3.701, 22.548], [9.601, 6.506, 22.488], [7.85, 6.551, 20.534], [4.174, 5.203, 16.937], [2.742, 9.272, 17.107], [6.101, 6.508, 22.488], [9.603, 3.697, 22.542], [4.704, 8.186, 17.438], [2.605, 10.388, 21.022], [10.373, 2.077, 13.153], [6.102, 1.259, 22.491], [6.102, 5.138, 21.017], [7.613, 8.256, 17.419], [9.582, 5.282, 18.848], [9.456, 9.507, 17.227], [4.467, 1.448, 18.376], [7.852, 9.275, 20.73], [6.103, 10.388, 21.021], [9.603, 8.946, 22.542], [6.103, 3.7, 22.545], [7.828, 1.671, 18.386], [4.35, 6.549, 20.531], [9.916, 7.744, 18.133], [7.848, 0.284, 16.865], [2.684, 2.581, 18.363], [6.505, 8.621, 15.096], [4.352, 4.022, 20.731], [4.352, 7.8, 22.118], [9.567, 0.149, 18.923], [4.619, 2.618, 16.634], [7.853, 2.552, 22.119], [6.087, 9.546, 16.746], [8.029, 6.566, 18.427], [4.353, 9.273, 20.732], [2.571, 5.268, 18.954], [2.642, 3.819, 16.734], [4.197, 6.512, 18.394], [9.604, 10.388, 21.019], [0.856, 9.274, 20.732], [2.603, 5.137, 21.018], [7.852, 4.024, 20.729], [9.696, 6.314, 14.761], [9.492, 8.816, 15.316], [6.096, 2.726, 18.641], [2.377, 7.716, 18.32], [0.904, 2.55, 16.549], [9.603, 1.256, 22.491], [0.852, 6.549, 20.534], [0.954, 5.126, 16.804], [7.905, 3.043, 16.832], [5.281, 1.515, 14.225], [0.509, 7.849, 14.431], [3.171, 3.347, 14.812], [7.973, 7.378, 15.405], [6.199, 4.185, 16.965], [9.794, 3.369, 14.555], [6.08, 0.118, 18.815], [8.823, 7.133, 12.213], [9.552, 5.145, 13.244]]}, "structure_after_r2SCAN": {"cell_angstrom": [10.5, 10.5, 28.0], "elements": "O O O O Si O O Si O O O Si O O Si O O Si O O O O O O O O O O Si O Si O Si O O Si O Si O O O O Si O Si O O Si O O Si Si Si O O Si O O O O O Si Si O Si Si O Si Si Si O O O O O O O O O O Hf Hf Hf Hf Hf O Hf O O Hf Hf O O O O O O O O Hf O O O Hf Hf O Hf O O Hf Hf O Hf O O Hf O O O O O O Hf O O Hf Hf Hf O O Hf Hf Hf O Hf O O O O O O O O O O O Sc O Sc Sc O O O Sc", "tags": "0100001010110000100011001011011001110111011010101010100011111110001101102121212122212111221212222211221212211112222121111221121121112222111112211111111111", "positions_angstrom": [[1.927, 1.31, 7.846], [7.502, 9.192, 12.244], [3.949, 4.829, 6.075], [0.362, 1.265, 5.725], [1.901, 1.433, 6.213], [4.692, 8.739, 5.591], [6.301, 6.698, 12.312], [2.369, 4.428, 6.205], [1.453, 0.74, 12.636], [0.579, 6.617, 7.649], [0.758, 6.367, 12.302], [6.451, 5.07, 12.066], [9.398, 4.539, 7.426], [5.057, 4.369, 8.276], [8.849, 8.543, 6.271], [2.846, 0.21, 5.699], [0.404, 8.913, 12.282], [0.757, 1.27, 8.962], [10.086, 7.746, 5.549], [2.122, 8.178, 6.07], [9.135, 0.885, 12.202], [0.788, 2.602, 9.792], [7.41, 8.107, 5.638], [7.438, 3.297, 8.651], [5.124, 2.865, 10.167], [5.612, 6.641, 6.884], [4.762, 8.138, 10.025], [2.69, 9.249, 11.215], [5.364, 5.053, 6.845], [0.319, 3.578, 12.044], [4.18, 3.268, 11.42], [6.166, 9.104, 7.709], [8.04, 3.655, 7.174], [5.018, 4.324, 12.335], [0.399, 5.059, 9.796], [8.725, 8.516, 9.426], [9.86, 1.13, 8.158], [1.344, 10.065, 11.536], [4.054, 1.825, 12.13], [2.734, 3.916, 10.993], [2.357, 2.89, 5.651], [8.398, 10.048, 9.984], [7.444, 7.662, 11.747], [6.804, 4.389, 6.364], [5.001, 2.618, 14.991], [1.598, 4.3, 7.66], [4.85, 9.816, 12.436], [5.981, 8.136, 6.401], [6.644, 1.057, 11.719], [1.528, 5.65, 5.45], [5.292, 0.878, 12.632], [9.491, 1.085, 6.571], [6.109, 3.861, 9.397], [8.904, 10.156, 6.119], [3.611, 9.394, 7.897], [0.962, 7.053, 6.131], [7.784, 4.586, 12.797], [10.108, 7.899, 10.072], [7.536, 7.645, 10.112], [0.854, 0.078, 10.068], [6.658, 4.948, 10.441], [7.921, 0.076, 11.496], [4.267, 9.394, 11.002], [8.875, 8.168, 7.845], [4.966, 9.235, 8.788], [0.256, 5.11, 8.164], [6.179, 3.689, 14.983], [1.152, 3.879, 10.663], [3.306, 9.262, 6.297], [10.368, 7.497, 11.615], [4.838, -0.026, 9.856], [8.444, 2.309, 6.351], [2.975, 6.045, 22.405], [3.044, -0.357, 18.785], [2.971, 0.796, 22.408], [6.515, 5.28, 18.691], [6.473, 8.485, 22.464], [10.056, 2.19, 18.419], [4.72, 0.835, 20.454], [8.294, 5.241, 16.601], [9.974, 4.674, 20.934], [4.723, 2.088, 22.038], [1.224, 7.337, 22.035], [10.046, 3.46, 16.754], [8.222, 7.338, 22.035], [1.214, 9.923, 16.972], [1.249, 5.992, 18.352], [4.655, -0.287, 16.649], [8.222, 0.838, 20.453], [1.223, 2.087, 22.036], [1.27, 1.01, 18.278], [2.974, 8.486, 22.467], [2.359, 7.979, 15.417], [1.225, 3.559, 20.647], [1.219, 0.836, 20.452], [2.974, 3.237, 22.465], [9.972, 6.042, 22.406], [8.22, 6.087, 20.451], [4.538, 4.846, 16.869], [3.114, 8.887, 17.017], [6.471, 6.044, 22.406], [9.973, 3.233, 22.459], [5.06, 7.793, 17.35], [2.976, 9.924, 20.939], [10.467, 1.935, 13.138], [6.473, 0.795, 22.408], [6.473, 4.674, 20.935], [7.965, 7.835, 17.329], [9.955, 4.84, 18.738], [9.819, 9.102, 17.16], [4.8, 1.03, 18.31], [8.223, 8.811, 20.648], [6.473, 9.924, 20.938], [9.974, 8.482, 22.459], [6.474, 3.236, 22.462], [8.166, 1.226, 18.333], [4.721, 6.085, 20.449], [10.257, 7.338, 18.079], [8.214, -0.133, 16.785], [3.018, 2.155, 18.334], [6.856, 8.235, 15.014], [4.723, 3.558, 20.648], [4.723, 7.336, 22.036], [9.922, -0.279, 18.851], [4.927, 2.268, 16.614], [8.224, 2.088, 22.036], [6.439, 9.152, 16.674], [8.402, 6.161, 18.355], [4.723, 8.809, 20.649], [2.925, 4.834, 18.842], [2.936, 3.496, 16.774], [4.565, 6.126, 18.315], [9.975, 9.924, 20.936], [1.227, 8.81, 20.649], [2.974, 4.673, 20.935], [8.223, 3.56, 20.647], [10.046, 6.041, 14.699], [9.837, 8.48, 15.249], [6.434, 2.292, 18.604], [2.748, 7.314, 18.218], [1.194, 2.236, 16.554], [9.973, 0.792, 22.408], [1.222, 6.085, 20.451], [1.287, 4.81, 16.726], [8.228, 2.618, 16.804], [5.469, 1.26, 14.176], [0.845, 7.549, 14.34], [3.454, 3.1, 14.834], [8.322, 7.017, 15.355], [6.542, 3.776, 16.95], [9.988, 3.181, 14.562], [6.444, -0.322, 18.726], [8.902, 7.069, 12.266], [9.681, 4.951, 13.201]]}, "run_times": ["melt and quench of 2 cells with the learned potential PET-MAD, 64 runs (154 atoms): 1,883 to 4,346 s each on 4 vCPUs (AMD EPYC, Intel Xeon).", "r²SCAN relaxation, 128 runs (154 atoms): 101 to 874 s each on 16 vCPUs (AMD EPYC, Intel Xeon).", "HSE06 single point, 4 runs (154 atoms): 328 to 434 s each on 16 vCPUs (AMD EPYC)."]}